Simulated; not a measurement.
{"formula": "YMgGa6", "space_group": "P4/mmm", "property": "orbital make-up of the electronic states", "method": {"name": "r²SCAN, with Löwdin's projections of the states", "program": "our DFT code", "known_error": "In our tests on 61 crystals, our DFT code and VASP agreed within 0.05 eV on a centre and 1 point on a share nine times in ten, but another choice of orbitals often changes a share by 10 to 60% of itself, and typically moves a centre by 0.1 eV, or by 0.3 for an early metal's d and 0.7 for a metal's p."}, "notes": ["Our DFT code projects the states on free atoms' orbitals, made orthogonal by Löwdin's method, and our own script averages over energy, so counts and shares are approximate.", "A shell's centre is the mean energy of the middle 80% of its filled states, over all its element's atoms, and its marks are the means around their 10% and 90% points. Its count includes its share of the bonds, so a formally empty shell has one too.", "Energies are from the Fermi level, and states are counted down to −17 eV. A shell may have gaps between its marks, so its centre is a mean and needn't be a level. Weight in a distant band can pull a mark far out, and the centre too.", "Densities of states are of both spins, and are converged to about 5%, except beside narrow peaks and in dips. Those at the Fermi level are averaged over about 0.1 eV, so beside a steep edge they take in its tail.", "The rest of the states lies in shells that aren't named, such as most elements' outer s, or in no orbital, as between the atoms. Most metals' empty p shells aren't projected on, so their neighbours' counts and shares take in part of that weight.", "The d shell of Y is wide enough to take in part of the neighbours' states, so its weight in the filled states and at the Fermi level can be too high."], "structure": {"cell": {"a": 4.195, "c": 8.356}, "sites": [["Y", "1a", 0, 0, 0], ["Mg", "1b", 0, 0, 0.5], ["Ga", "1c", 0.5, 0.5, 0], ["Ga", "1d", 0.5, 0.5, 0.5], ["Ga", "4i", 0, 0.5, 0.2628]], "relaxed_in": "r²SCAN", "starting_structure": "a calculated one from the Alexandria database"}, "values": {"filled_shells": {"Y 4d": {"electrons_per_atom": 2.4, "centre_eV": -2.85, "lower_mark_eV": -6.9, "upper_mark_eV": -0.5}, "Ga 4s": {"electrons_per_atom": 1.2, "centre_eV": -5.97, "lower_mark_eV": -9.7, "upper_mark_eV": -1.6}, "Ga 4p": {"electrons_per_atom": 2.1, "centre_eV": -3.64, "lower_mark_eV": -8.4, "upper_mark_eV": -0.7}}, "states_at_the_fermi_level_per_eV_per_atom": 0.43, "mean_states_per_eV_per_atom_in_ranges_from_the_fermi_level": {"−1.5 to 0 eV": 0.36, "−0.3 to 0 eV": 0.38, "0 to 0.3 eV": 0.41, "0 to 1.5 eV": 0.41}, "shares_at_the_fermi_level_percent": {"Ga 4p": 55, "Ga 4s": 22, "Y 4d": 17, "the rest": 5}, "states_at_the_fermi_level_per_eV_per_atom_of_its_element": {"Y 4d": 0.59, "Ga 4s": 0.13, "Ga 4p": 0.32}}, "ground_state": {"method": "r²SCAN", "program": "our DFT code", "energy_above_hull_meV_per_atom": 91, "magnetic_order": "none"}, "notes_on_the_results": {"notes": ["Within 1.5 eV of the Fermi level the density of states, per eV and atom and averaged over about 0.1 eV, is highest (0.51) at +1.30 eV. Within 1.5 eV of the Fermi level it is lowest (0.27) at +0.65 eV."]}, "run_times": {"this_property": ["Our DFT code, r²SCAN single point with density of states (8 atoms, 405 k-points, 2,048-point k-mesh for the density of states): 14 s on 16 vCPUs (AMD EPYC)."]}}